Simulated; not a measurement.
{"formula": "YCBr", "space_group": "C2/m", "property": "electric field gradients and quadrupole couplings", "method": {"name": "r²SCAN+rVV10", "program": "dft", "known_error": "In our tests on 74 crystals, 83 quadrupole couplings of various elements lay typically 10% from the measured ones, and within 25% four times in five, though small ones can be far off."}, "notes": ["The gradients are for atoms at rest. Vzz is the tensor's principal value of largest size. A coupling is the size of eQVzz/h, for the isotope's tabulated quadrupole moment Q (Stone, IAEA, INDC(NDS)-0833, 2021)."], "caution": "Some of these results are doubtful; see the notes after them.", "values": {"sites": {"Y": {"Vzz_1e21_V_per_m2": -6.3, "asymmetry": 0.11}, "C": {"Vzz_1e21_V_per_m2": -4.68, "asymmetry": 0.09}, "Br": {"Vzz_1e21_V_per_m2": 3.52, "asymmetry": 0.14, "Vzz_axis": "at 41° to its shortest bond (to Y)", "isotope": "79Br", "quadrupole_coupling_size_MHz": 26.3, "highest_NQR_line_MHz": 13.2}}}, "structure": {"cell": {"a": 6.963, "b": 3.767, "c": 9.948, "beta": 99.73}, "sites": [["Y", "4i", 0.0903, 0, 0.3514], ["C", "4i", 0.4123, 0, 0.4614], ["Br", "4i", 0.2981, 0, 0.8396]], "relaxed_in": "r²SCAN+rVV10", "starting_structure": "a calculated one from the Materials Project"}, "ground_state": {"method": "r²SCAN+rVV10", "program": "dft", "energy_above_hull_meV_per_atom": 0, "magnetic_order": "none"}, "notes_on_the_results": {"notes": ["By Löwdin's projections, Br's p orbital along the axis of Vzz holds 1.77 electrons, and the two across it 1.80 each on average. These counts move charge from anions to cations, so they compare only between sites with like neighbours, and to about 0.03 electron. In our tests an imbalance of under 0.2 electron followed the gradient poorly.", "At Y and C, a coarser mesh of k-points may change the gradient by up to a quarter, or by 0.04 × 10²¹ V/m² where it is small."]}, "run_times": {"this_property": ["r²SCAN+rVV10 single point with electric field gradients, 2 runs (6 atoms): 11 s (1,600 k-points) and 14 s (3,380 k-points) on 16 vCPUs (AMD EPYC).", "r²SCAN+rVV10 single point (6 atoms, 735 k-points): 6 s on 16 vCPUs (AMD EPYC).", "Together these used 8.3 vCPU-minutes."]}}